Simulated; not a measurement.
{"formula": "Ni5S8", "space_group": "F-43m", "property": "magnetic ground state among collinear orders", "method": {"name": "r²SCAN", "program": "dft", "known_error": "On metals of V to Ni other than oxides and halides in our tests, it told rightly whether a magnet has a net moment or is an antiferromagnet in 82 of 96, made strong magnets' net moments 14% too large on average, and gave moments to 13 of 22 that have no magnetic order. Its competing phases and elements may have used any of our builds. Put on one zero, their energies agreed within 0.13 meV per atom in nine of ten, but about one magnetic run in fifty ended in another state."}, "values": {"magnetic_order": "none", "kind_of_order_is_decided_in_this_method": true, "net_moment_μB_per_formula_unit": 0.0}, "structure": {"cell": {"a": 9.382}, "sites": [["Ni", "4a", 0, 0, 0], ["Ni", "16e", 0.3771, 0.3771, 0.3771], ["S", "16e", 0.1338, 0.1338, 0.1338], ["S", "16e", 0.6151, 0.6151, 0.6151]], "relaxed_in": "r²SCAN", "starting_structure": "a calculated one from the Alexandria database"}, "ground_state": {"method": "r²SCAN", "program": "dft", "energy_above_hull_meV_per_atom": 59}, "notes_on_the_results": {"notes": ["No lower state came from starting with parallel or opposed spins. The first, coarse run had moments, which died in the relaxation."]}}